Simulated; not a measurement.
{"formula": "Ho6MnBi2", "space_group": "P-62m", "property": "relaxed structure and formation energy", "method": {"name": "r²SCAN+rVV10", "program": "our DFT code", "known_error": "On compounds with a large volume per atom in our tests, it missed measured formation enthalpies by 0.06 eV per atom and volumes by 1.7% on average. Its competing phases and elements may have used one too. Put on one zero, their energies agreed within 0.13 meV per atom in nine of ten, but about one magnetic run in fifty ended in another state."}, "notes": ["A learned potential took the relaxation's first steps, and DFT finished it. No distortion of lower symmetry was looked for, except any that an order of spins or orbitals brings, so the crystal may be unstable against one.", "The values with spin–orbit coupling rest on a further run, with no atom moved and the spins started along c. All the others leave it out. In our tests on six compounds, our DFT code and VASP differed by 0.01 eV per atom on average in the coupling's effect on the formation energy. The coupling's change in the states at the Fermi level is from a coarse mesh of k-points, which in our tests left it up to 0.06 per eV per atom off.", "The hull is built from a list of measured and predicted phases of these elements, in the same method. Most of those were relaxed by a learned potential and then loosely by DFT, which in a few left the potential's cell as it was.", "The states at the Fermi level are averaged over about 0.1 eV.", "A label such as Ho1 counts that element's sites, in the structure's order.", "Our list of phases has no other structure of this formula, so none was compared.", "Ho is calculated as trivalent, with its 4f electrons held in the core, so their moment and levels are left out. Its PAW file is pslibrary's, regenerated with an added f projector that was set by agreement with VASP.", "Its values with spin–orbit coupling are our DFT code's without it, plus the changes that VASP finds in r²SCAN, since our DFT code can't add it with our PAW files that hold 4f electrons in the core.", "r²SCAN+rVV10 can give a metal moments that are too large, or that the real one lacks, and can choose the wrong order."], "values": {"formation_energy_eV_per_atom": -0.562, "energy_above_hull_meV_per_atom": 0, "band_gap_eV": 0.0, "states_at_fermi_level_per_eV_per_atom": 0.35, "unenhanced_sommerfeld_coefficient_mJ_per_K2_per_mol_of_atoms": 0.82, "density_g_per_cm3": 9.74, "volume_Å3_per_atom": 27.71, "magnetic_order_without_4f_moments": "ferrimagnetic", "kind_of_order_is_decided_in_this_method": true, "net_moment_without_4f_moments_μB_per_formula_unit": 1.1, "formation_energy_with_spin_orbit_eV_per_atom": -0.545, "band_gap_with_spin_orbit_eV": 0.0, "states_at_fermi_level_with_spin_orbit_per_eV_per_atom": 0.36, "dimensions_of_bonding": 3, "is_polar": false, "nearest_neighbours_Å": {"Ho–Mn": 2.9, "Ho–Bi": 3.18}, "neighbours": {"Ho1": "1 Mn at 3.26 Å, 4 Bi at 3.30 Å and 6 Ho (4 at 3.57 and 2 at 3.67 Å)", "Ho2": "2 Mn at 2.90 Å, 2 Bi at 3.18 Å and 8 Ho (2 at 3.35, 4 at 3.57 and 2 at 3.67 Å)", "Mn": "9 Ho (6 at 2.90 and 3 at 3.26 Å) [tricapped trigonal prism]", "Bi": "9 Ho (3 at 3.18 and 6 at 3.30 Å)"}, "lowest_mixture_of_other_formulas": [{"formula": "Ho5Bi3", "space_group": "Pnma", "share_of_atoms": 0.593, "formation_energy_eV_per_atom": -0.846, "structure_is_from": "the Materials Project"}, {"formula": "Ho", "share_of_atoms": 0.241}, {"formula": "HoMn2", "space_group": "Fd-3m", "share_of_atoms": 0.167, "formation_energy_eV_per_atom": -0.104, "structure_is_from": "the Materials Project"}], "energy_above_that_mixture_meV_per_atom": -43}, "structure": {"cell": {"a": 8.156, "c": 4.329}, "sites": [["Ho", "3f", 0.3993, 0, 0], ["Ho", "3g", 0.763, 0, 0.5], ["Mn", "1a", 0, 0, 0], ["Bi", "2d", "1/3", "2/3", 0.5]], "relaxed_in": "r²SCAN+rVV10", "before_relaxation": {"source": "a calculated one from the Materials Project", "space_group": "P-62m", "cell": {"a": 8.193, "c": 4.383}, "sites": [["Ho", "3f", 0.3977, 0, 0], ["Ho", "3g", 0.7641, 0, 0.5], ["Mn", "1a", 0, 0, 0], ["Bi", "2d", "1/3", "2/3", 0.5]]}}, "measured": ["The measured magnetic order of its Ho atoms is ferrimagnetic, by neutron diffraction (Morozkin et al., Journal of Alloys and Compounds, 2006). The calculation holds the 4f electrons of Ho in the core, and so leaves out their moments.", "The measured Curie temperature of its Ho atoms is 200 K, by neutron diffraction (Morozkin et al., Journal of Alloys and Compounds, 2006). The calculation holds the 4f electrons of Ho in the core, and so leaves out their moments.", "A real order can be non-collinear, or repeat over a longer distance than any of the few arrangements that are calculated."], "notes_on_the_results": {"notes": ["The formation energy is relative to hcp Ho (with weak ferromagnetic 5d moments in r²SCAN+rVV10; another order or stacking of that metal may lie slightly lower), antiferromagnetic δ-Mn (lower in r²SCAN+rVV10 than its usual form) and rhombohedral Bi.", "The relaxed crystal is itself among the listed phases, one from the Materials Project, and the Materials Project or the COD lists a sample in its space group.", "Formation energies here have false steps from one lanthanide to the next. The energy above the hull mostly cancels these steps. These calculations overstate the lanthanides' contraction. In our r²SCAN tests against measured cells, insulators' volumes were typically 2% too large with Pr or Nd and 1 to 2% too small with Dy to Tm, against 0.5% too large with Y, La or Lu."]}, "run_times": {"relaxation_and_ground_state": ["The learned potential PET-OMat, first guess at the structure, which DFT may not use (9 atoms): 11 s on 4 vCPUs (Intel Xeon).", "Our DFT code, r²SCAN+rVV10 single point, 2 runs (9 atoms, spin-polarised): 53 s (200 k-points, light settings) and 62 s (54 k-points) on 4 vCPUs (AMD EPYC).", "Our DFT code, r²SCAN+rVV10 relaxation, 3 runs (spin-polarised): from 19 s (9 atoms, 225 k-points, 6 steps) to 2.0 min (36 atoms, 42 k-points, 4 steps) on 16 vCPUs (AMD EPYC), summing to 3.1 min.", "Our DFT code, r²SCAN+rVV10 single point, 2 runs (9 atoms, spin-polarised, light settings): 33 s (200 k-points) and 37 s (288 k-points) on 4 vCPUs (AMD EPYC).", "Our DFT code, r²SCAN+rVV10 single point, 9 runs (spin-polarised): from 14 s (18 atoms, 100 k-points, light settings) to 4.2 min (36 atoms, 90 k-points) on 16 vCPUs (AMD EPYC), summing to 9.6 min.", "Our DFT code, r²SCAN+rVV10 single point with band energies (9 atoms, 432 k-points, bands at 98 k-points, spin-polarised): 49 s on 16 vCPUs (AMD EPYC)."]}}